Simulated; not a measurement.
{"material": "an amorphous solid of 30.0% Si, 70.0% Te by atoms", "nominal_atomic_percent": {"Si": 30.0, "Te": 70.0}, "how_its_cells_were_made": "A learned potential (a NEP) cooled 6 melts of about 100 atoms (starting temperature 1200 K) at 0.7 K/ps, under 0.3 GPa, and another, PET-MAD, annealed them. VASP, in r²SCAN+rVV10 without spin, then relaxed each glass's atoms and volume at 0 K. The melts were cooled under a load, which was chosen to bring six trial glasses near their measured densities. So fast a quench leaves more disorder than a real glass has, and the composition may really crystallise or unmix.", "cell": "Number 5 of 6. One cell's values scatter about the glass's.", "atoms_in_the_cell": {"Si": 30, "Te": 70}, "structure": {"method": "A learned potential's quench, last relaxed in r²SCAN+rVV10 by our DFT code.", "cubic_cell_side_angstrom": 15.3, "positions_angstrom": {"Si": [[10.77, 13.8, 13.3], [2.69, 12.44, 1.45], [1.37, 2.15, 5.44], [4.04, 6.51, 5.83], [2.29, 4.03, 14.97], [1.82, 0.98, 2.01], [3.81, 9.6, 3.56], [2.33, 9.6, 9.98], [8.49, 2.93, 4.64], [13.29, 8.78, 9.06], [4.5, 14.02, 13.75], [7.67, 6.0, 14.79], [5.31, 11.34, 9.04], [11.02, 9.32, 1.86], [4.76, 7.91, 7.56], [1.79, 1.11, 8.82], [9.91, 14.93, 3.95], [11.67, 0.47, 10.35], [4.31, 15.19, 11.62], [7.22, 5.26, 7.36], [0.5, 9.07, 11.42], [8.15, 6.51, 10.87], [12.76, 1.05, 12.32], [14.87, 1.76, 9.24], [10.14, 11.38, 2.69], [1.42, 3.89, 7.04], [4.24, 10.16, 7.29], [0.52, 6.47, 13.99], [8.15, 12.82, 15.0], [12.44, 9.79, 5.41]], "Te": [[5.28, 4.27, 6.0], [9.2, 15.18, 14.78], [2.01, 4.92, 12.63], [6.21, 12.11, 13.56], [13.79, 10.58, 11.86], [4.81, 7.3, 3.55], [5.37, 6.07, 13.72], [6.71, 4.68, 9.81], [2.67, 2.9, 3.38], [6.86, 1.4, 13.1], [1.57, 1.6, 14.89], [4.73, 4.09, 0.25], [12.93, 2.94, 0.31], [4.33, 10.53, 1.27], [3.89, 11.23, 11.12], [13.44, 6.2, 13.17], [10.11, 6.68, 9.23], [1.54, 8.76, 13.7], [13.81, 11.71, 6.01], [9.44, 4.5, 6.4], [2.15, 0.03, 6.56], [4.95, 11.25, 5.13], [10.07, 11.49, 14.0], [7.68, 10.68, 9.65], [0.9, 5.65, 1.03], [9.51, 12.55, 6.98], [7.73, 11.82, 2.06], [10.96, 14.7, 6.23], [2.17, 14.51, 10.43], [7.26, 7.77, 7.23], [5.52, 13.63, 8.05], [3.71, 7.4, 9.8], [1.34, 9.27, 3.54], [14.73, 2.48, 11.67], [5.5, 0.34, 0.12], [13.48, 15.04, 8.75], [9.34, 7.67, 2.8], [14.23, 1.99, 4.8], [12.74, 7.73, 6.84], [13.8, 11.28, 8.92], [7.45, 8.11, 0.84], [10.45, 2.02, 3.29], [11.85, 8.76, 14.94], [9.86, 10.39, 5.16], [14.28, 3.78, 7.77], [13.23, 14.27, 13.66], [3.68, 14.55, 2.5], [1.77, 10.41, 7.67], [8.49, 3.97, 0.73], [13.08, 8.82, 3.2], [10.24, 13.77, 10.82], [4.4, 2.34, 12.09], [6.5, 14.77, 10.4], [0.82, 11.95, 3.13], [11.53, 8.77, 10.86], [7.3, 1.14, 5.94], [14.91, 0.07, 2.87], [2.18, 13.09, 14.35], [7.4, 8.8, 11.66], [11.57, 4.52, 10.41], [2.95, 3.34, 9.0], [11.46, 13.49, 2.49], [15.03, 7.11, 9.99], [7.41, 14.51, 3.91], [9.96, 2.28, 9.9], [9.39, 5.75, 12.95], [12.27, 5.76, 0.32], [11.11, 2.45, 13.61], [6.92, 4.17, 3.07], [1.53, 6.19, 6.03]]}}, "density": {"method": "The volume that VASP's r²SCAN+rVV10 gave after the learned potential's quench.", "known_error": "It was about 4% under the measured density in 32 chalcogenide glasses and films.", "g_per_cm3": 4.53}, "thermal_conductivity": {"method": "Calculated by the harmonic theory of Allen and Feldman, in r²SCAN+rVV10 without spin, by our plane-wave PAW DFT code. That relaxed the cell's atoms again at its volume, to 0.003 eV/Å, and found its force constants by perturbation theory, at 300 eV and Γ. They were interpolated to 4×4×4 wavevectors, with the long-ranged forces of the Born charges. A mode's diffusivity sums its couplings to the others by the heat flux, and we gave that sum's delta function a Gaussian's standard deviation of 0.33 meV, which is four spacings of the lower half of the modes. The modes have Bose–Einstein statistics, and the structure is frozen at every temperature. Anharmonicity, the long free paths of sound waves, any electrons' heat and a film's interfaces are left out.", "known_error": "It usually reads low, and it failed its check on changes. For about 35 chalcogenide glasses and films at room temperature, it gave a median of about 0.75 of the measured value, and 0.6 to 1.15 for eight in ten. Most bulk selenides read about 0.7, as did Ge₂Sb₂Te₅, the best-measured film, while one laboratory's films and two Te-rich glasses mostly read high. It followed the changes among bulk Ge–Ga–Se glasses, but among like tellurides it did worse than assuming none. Other temperatures are unchecked, and many such glasses soften or crystallise below 600 K.", "at_300_k_w_per_m_k": 0.114, "along_x_y_and_z_at_300_k_w_per_m_k": [0.104, 0.116, 0.121], "by_temperature_w_per_m_k": {"100 K": 0.102, "150 K": 0.108, "200 K": 0.111, "250 K": 0.113, "300 K": 0.114, "400 K": 0.115, "500 K": 0.115, "600 K": 0.116}}, "dielectric_response": {"method": "Perturbation theory in r²SCAN+rVV10 by our DFT code, on one shifted k-point, with the ions' part from the harmonic modes at Γ. One soft mode can dominate that part in a cell.", "known_error": "These weren't checked against measurements, and defect levels in a quenched cell's gap can inflate them. In 99 chalcogenide cells the electronic constant was a median 6% above that of a method in VASP, and the static one 9%.", "electronic_dielectric_constant": 9.34, "static_dielectric_constant": 12.5, "mean_born_charges_e": {"Si": 1.65, "Te": -0.71}}, "run_times": ["r²SCAN+rVV10 relaxation, perturbation theory with a field and Allen–Feldman sums in our DFT code (100 atoms): 2,860 s on 16 vCPUs (AMD EPYC)."]}